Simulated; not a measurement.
{"property": "capture of carriers at a defect's level", "host": "Hf₀.₅Zr₀.₅O₂ in hafnia's polar orthorhombic form, with Hf and Zr in alternate (001) planes", "formula": "HfZrO4", "space_group": "Pc", "defect": "La on a site of Zr next to Sc on a site of Hf", "symbol": "La_Zr–Sc_Hf", "level": "(+1/0)", "method": "Every value is calculated by DFT, and not measured, in our plane-wave PAW DFT code. Each is under its method's name: the screened hybrid HSE06; DD-r²SCAN, which is r²SCAN with a share of 1/ε∞ = 0.205 of unscreened exact exchange; the middle-range hybrid HISS; or plain r²SCAN, whose gap is too narrow. The cell has 144 sites, on r²SCAN's lattice, with one mean-value k-point and smooth cutoffs centred on 510 eV (HSE06 and HISS) and 540 eV (DD-r²SCAN and r²SCAN). Each charge's start came from a search of many sites, shapes and spins in r²SCAN and HSE06, on an earlier build. HSE06 relaxed those starts. To find two states that a downhill path joins, one charge's structure is then given the other charge and relaxed. Each method relaxed both states at those spins, and followed each along the line through the minima, with closed shells kept unpolarised. Lower electronic states were searched for at both minima's structures, and not at the other points. The points take a looser SCF tolerance than the default, which moved a test's energy by under 0.2 meV. Where the carrier leaves its orbital on the defect, the difference of the two curves is extended as a straight line. Levels have Kumagai and Oba's correction (Phys. Rev. B 89, 195205), and count from that method's own band edges. The ions beyond the cell are added, as a second vibration that a point charge displaces, to the relaxation energies, Huang–Rhys factors, light, barriers and cross-sections. Cross-sections follow Alkauskas, Yan and Van de Walle (Phys. Rev. B 90, 075202), on each method's anharmonic curves. All take HSE06's electron–phonon coupling with the bands within 26 meV of the edge, uncorrected for the cell's charge, and a point charge's Sommerfeld factor at HSE06's harmonic mean mass. That analysis is by our own code. There is no spin–orbit coupling, dispersion term, vibrational entropy or narrowing of the gap by vibrations.", "lab_check": {"result": "This kind missed most of the marks that were set before it was compared with measurements. Only its levels passed. The figures are HSE06's, mostly for Si, Ge and GaN, and no gate oxide or silicon nitride was checked.", "levels": "Passed in HSE06 and DD-r²SCAN, and missed in the other two. 55 of 57 were found, and missed by 0.13 eV on average (10% of the gap), and by up to 0.67. DD-r²SCAN's missed by 0.13, HISS's by 0.18 and r²SCAN's by 0.28. Differences within a host missed by 0.14 eV, which is 90% of their mean size, though those over 0.2 eV had the right sign in 93% of pairs. The only three in oxides (Ga₂O₃ and ZnO) were all about 0.4 eV too shallow (34 to 71% of their depth). HSE06's gaps of GaN and AlN are 8% too narrow, and the other hybrids' 5 to 16% too wide. Oxides' gaps may be further off.", "relaxation_energies": "Missed. 20 were too large by 0.17 eV on average (53% of the measured mean), as an offset and not a factor, and the other hybrids' were larger still. In GaN about 0.07 eV of that comes from how the measured ones are defined. Changes within a host were good to 28%, and those over 0.1 eV had the right sign in 96% of pairs. Ten phonon energies were 37% too low, largely as they leave out the ions beyond the cell.", "light": "Missed. All 16 energies were too low, by 0.45 eV on average (17%; DD-r²SCAN's missed by 12% and HISS's by 11%) and by up to 1.3 in ZnO, though changes over 0.2 eV within a host all had the right sign. Ten widths in GaN were within 11% on average, but their order was unreliable.", "cross_sections": "Missed badly. 30 of 44 got a value. The 16 that release under three times their relaxation energy were off by a median factor of 10, and by up to 10⁵. The other 14 were off by a median factor of about 6,000, and by up to 10¹⁰ or more, nearly all too low, as were all 7 at attractive centres.", "barriers": "Missed. The cross-sections' own had a value for only 11, which missed by 0.02 eV on average, or as much as their size. Of the 16 classical barriers on the curves, 8 were under 0.1 eV, and the rest were 0.12 to 2.3 eV. So a high barrier or a small cross-section here doesn't show that the real capture is slow."}, "known_error": "A random sample, of 69 levels of 25 defects, was repeated in HSE06 in a cell about twice as large, at one k-point. In gaps over 2 eV the levels moved by 0.3% of the gap on average, the relaxation energies by 1.5% of their mean and the barriers by 5% of theirs. In narrower gaps those were 1.3%, 7% and 27%, the last mostly in a few cases. Cross-sections typically moved under twofold, but at worst by over 10⁵ (in Ge). By the later, fuller set of those repeats, about one in nine distances between the minima, and one in seven Huang–Rhys factors, moved by 10% or more. Searching 26 crossings in all coordinates changed their barriers by about 20% of their mean, and lowered 5 by over 0.1 eV. In a small cell, VASP's HSE06 repeated 172 sums of the two relaxation energies to 0.3% of their mean in the wider gaps, and to 0.5% in the narrower. In one more it ended in another electronic state, and was 55% higher. A barrier that rests on an extended curve is rough. Searching 61 defects again, with three times the random moves, found a lower state at 7 of their 183 stable charges (4%).", "definitions": "Q is the mass-weighted distance along the straight line from the higher charge's minimum (x = 0) to the lower's (x = 1). A charge's relaxation energy is its energy at the other's structure above its own minimum. Its phonon energy is from the cell's curvature along Q about that minimum, and its Huang–Rhys factor counts the phonons in its relaxation. A barrier on the curves is the least classical energy at which the two states meet, with the carrier at its band's edge. Tunnelling or a crossing off the line can make a real activation energy far lower, and a repulsive centre's field adds to it. Marcus's is (released − λ)²/4λ, for the mean relaxation energy λ, where the two are within twofold. A capture is inverted if it releases more than the final charge's relaxation energy. Light's energies are vertical ones, between the level and that band's edge. They're given where they lie in the gap and both charges keep the carrier on the defect, and don't show that it glows. A width is at half height, for a Gaussian. It takes one vibration along the line for all those in the cell, and so is narrower than they would give wherever soft and stiff ones both take part. A cross-section is for direct capture by many phonons alone, into one final structure, and is the coefficient over √(3kT/m), with the density-of-states mass. It leaves out capture through excited or hydrogen-like states, other vibrations, Auger capture and light, so a real one can be far larger. The carrier is taken to be in its band, though many oxides trap holes by themselves. A host's atom between the sites, with an empty site beside it, has sometimes just swung aside by about 1 Å, with its bonds whole. A small v is a vacancy.", "notes_with_values_in_HSE06_unless_they_name_another_method": ["In this host HSE06 traps a hole with no defect, about 0.35 eV from its band's edge. So a defect binds one only by as much as its level is deeper than that.", "Some of these results are doubtful; see the notes after them."], "band_gap_eV": {"HSE06": 5.62, "DD-r²SCAN": 6.33, "HISS": 6.49, "r²SCAN": 4.47}, "level_above_valence_band_eV": {"HSE06": 0.61, "DD-r²SCAN": 0.99, "HISS": 1.09, "r²SCAN": 0.01}, "distance_between_the_minima_u½Å": {"HSE06": 3.11, "DD-r²SCAN": 3.37, "HISS": 3.49, "r²SCAN": 2.72}, "longest_move_of_an_atom_Å": {"HSE06": 0.26, "DD-r²SCAN": 0.16, "HISS": 0.17, "r²SCAN": 0.22}, "part_of_each_relaxation_energy_from_ions_beyond_the_cell_eV": 0.29, "states": [{"charge": 1, "net_spin_μB": 1, "structure_in_HSE06": "One La lies on a 7-fold site of Zr, with 8 O at 2.31 to 2.75 Å. One Sc lies on a 7-fold site of Hf, with 7 O at 2.01 to 2.32 Å. Those two atoms are 3.73 Å apart. Of the host's other atoms, these have drawn together: O–O from 2.53 to 1.45 Å and Zr–O from 3.23 to 2.39 Å.", "relaxation_is_a_rough_one_from_an_extended_curve_in": "HSE06, DD-r²SCAN, HISS and r²SCAN", "relaxation_energy_eV": {"HSE06": 1.06, "DD-r²SCAN": 1.16, "HISS": 1.35, "r²SCAN": 0.94}, "phonon_energy_meV": {"HSE06": 28, "DD-r²SCAN": 26, "HISS": 27, "r²SCAN": 24}, "Huang_Rhys_factor": {"HSE06": 31.0, "DD-r²SCAN": 37.0, "HISS": 42.0, "r²SCAN": 31.0}}, {"charge": 0, "net_spin_μB": 0, "structure_in_HSE06": "One La lies on a 7-fold site of Zr, with 8 O at 2.31 to 2.83 Å. One Sc lies on a 7-fold site of Hf, with 7 O at 2.00 to 2.30 Å. Those two atoms are 3.75 Å apart. Of the host's other atoms, these have drawn together: O–O from 2.53 to 1.45 Å and Zr–O from 3.23 to 2.47 Å.", "relaxation_energy_eV": {"HSE06": 1.48, "DD-r²SCAN": 1.36, "HISS": 1.45, "r²SCAN": 1.1}, "phonon_energy_meV": {"HSE06": 32, "DD-r²SCAN": 29, "HISS": 29, "r²SCAN": 30}, "Huang_Rhys_factor": {"HSE06": 41.0, "DD-r²SCAN": 41.0, "HISS": 43.0, "r²SCAN": 31.0}}], "electron_capture": {"reaction": "La_Zr–Sc_Hf(+1) + e⁻ → La_Zr–Sc_Hf(0)", "centre": "attractive", "energy_released_eV": {"HSE06": 5.01, "DD-r²SCAN": 5.34, "HISS": 5.41, "r²SCAN": 4.46}, "barrier_on_the_curves_eV": {"DD-r²SCAN": "over 2.5", "HISS": "over 2.5"}, "Marcus's_barrier_eV": {"HSE06": "over 2.5", "DD-r²SCAN": "over 2.5", "HISS": "over 2.5", "r²SCAN": "over 2.5"}, "emitted_light_eV": {"HSE06": 3.54, "DD-r²SCAN": 3.98, "HISS": 3.96, "r²SCAN": 3.36}, "its_width_at_0_K_eV": {"HSE06": 0.62, "DD-r²SCAN": 0.55, "HISS": 0.56, "r²SCAN": 0.55}, "doubts_on_the_cross_section": "In HSE06 the capture releases over three times its relaxation energy, where one vibration gives far too little, and other routes usually take over. An attractive centre often captures much faster through its hydrogen-like states.", "direct_multiphonon_cross_section_at_300_K_cm²": {"HSE06": "under 1e-24", "DD-r²SCAN": "under 1e-24", "HISS": "under 1e-24", "r²SCAN": "under 1e-24"}, "in_HSE06": {"coupling_eV_per_u½Å": 0.011, "coupling_taken_at": "La_Zr–Sc_Hf(+1)", "Sommerfeld_factor_at_300_K": 9.2}}, "hole_capture": {"reaction": "La_Zr–Sc_Hf(0) + h⁺ → La_Zr–Sc_Hf(+1)", "centre": "neutral", "energy_released_eV": {"HSE06": 0.61, "DD-r²SCAN": 0.99, "HISS": 1.09, "r²SCAN": 0.01}, "barrier_rests_on_an_extended_curve_in": "HSE06, DD-r²SCAN, HISS and r²SCAN", "barrier_on_the_curves_eV": {"HSE06": 0.06, "DD-r²SCAN": 0.01, "HISS": 0.01}, "Marcus's_barrier_eV": {"HSE06": 0.09, "DD-r²SCAN": 0.02, "HISS": 0.02, "r²SCAN": 0.25}, "absorbed_light_that_frees_the_carrier_eV": {"HSE06": 2.08, "DD-r²SCAN": 2.35, "HISS": 2.54, "r²SCAN": 1.11}, "doubts_on_the_cross_section": "A value over 1.7e-14 cm² passes what s-wave scattering allows at 300 K, so it only shows that the capture is very fast.", "direct_multiphonon_cross_section_at_300_K_cm²": {"HSE06": 5e-15, "DD-r²SCAN": 3.7e-14, "HISS": 2.8e-14, "r²SCAN": 3e-18}, "its_range_among_the_hybrids_in_decades": 0.9, "in_HSE06": {"coupling_eV_per_u½Å": 0.037, "coupling_taken_at": "La_Zr–Sc_Hf(+1)", "Sommerfeld_factor_at_300_K": 1.0, "coefficient_at_300_K_cm³_per_s": 3.7e-08, "cross_section_cm²": {"150 K": 4.1e-15, "450 K": 5.6e-15}, "its_activation_energy_near_300_K_eV": 0.01}}, "agreement_between_methods": {"the_level_lies": {"in the gap's lower half": "HSE06, DD-r²SCAN, HISS and r²SCAN"}, "the_lower_barrier_on_the_curves_is": {"the hole's": "HSE06, DD-r²SCAN, HISS and r²SCAN"}, "the_electron's_capture_is": {"inverted": "HSE06, DD-r²SCAN, HISS and r²SCAN"}, "the_hole's_capture_is": {"not inverted": "HSE06, DD-r²SCAN, HISS and r²SCAN"}, "range_of_λ_among_the_hybrids_as_percent_of_its_mean": 10}, "atoms_in_HSE06": {"orbital_that_takes_the_carrier": "By Löwdin's projections at x = 0.5 and one k-point, which can make like atoms differ, it has 41% on O13 (mostly p) and 35% on O12 (mostly p), and 10% on the half of the atoms that is furthest from the defect.", "bonds_and_near_distances_that_change_most_Å_from_+1_to_0": ["O12–O13 2.28 → 2.66", "Hf3–O13 2.322 → 2.121", "O12–La1 2.451 → 2.358", "Hf2–O12 2.090 → 2.002", "Hf1–O14 2.166 → 2.252", "Zr2–O5 2.217 → 2.297", "Zr1–O15 2.387 → 2.467"], "columns": "atom | place at x = 0, in Å from the defect's middle | move to x = 1, in Å | moments at x = 0 and 1, in μB | Bader charges likewise", "nearest_atoms": ["La1 | -0.04 1.27 1.36 | 0.00 -0.01 0.03 | 0.01 0.00 | 2.22 2.21", "Sc1 | 0.04 -1.27 -1.36 | 0.01 0.00 0.00 | 0.00 0.00 | 2.16 2.16", "O1 | -0.75 0.50 -1.87 | 0.00 -0.01 0.01 | 0.00 0.00 | -1.37 -1.37", "O2 | 1.23 -2.64 -2.40 | 0.01 -0.01 -0.01 | 0.00 0.00 | -1.39 -1.40", "O3 | -1.48 -2.26 -2.48 | 0.01 0.01 0.00 | 0.00 0.00 | -1.38 -1.39", "O4 | 0.94 -0.99 0.56 | -0.01 0.02 0.01 | 0.00 0.00 | -0.75 -0.75", "O5 | -1.26 -2.27 0.07 | 0.01 0.01 0.01 | 0.00 0.00 | -1.38 -1.38", "O6 | 1.85 -0.15 -1.95 | 0.01 -0.01 -0.01 | 0.00 0.00 | -1.36 -1.37", "O7 | 1.29 2.58 2.73 | 0.01 0.00 0.00 | 0.00 0.00 | -1.38 -1.38", "O8 | 1.32 -2.36 0.24 | 0.01 0.03 0.00 | 0.00 0.00 | -0.76 -0.77", "O9 | -2.00 0.35 0.53 | -0.03 0.02 0.04 | 0.00 0.00 | -1.35 -1.36", "O10 | 1.50 2.57 0.03 | 0.01 0.00 0.00 | 0.00 0.00 | -1.38 -1.38", "O11 | -1.30 2.89 0.06 | 0.00 0.00 0.00 | 0.00 0.00 | -1.39 -1.39", "O12 | -1.03 0.24 3.35 | 0.21 0.13 0.08 | 0.42 0.00 | -1.11 -1.36", "Hf1 | -2.50 1.60 4.00 | 0.01 -0.13 -0.04 | -0.01 0.00 | 2.77 2.77", "Zr1 | 2.77 -1.08 1.65 | 0.00 -0.02 -0.01 | 0.00 0.00 | 2.72 2.72", "Hf2 | 0.17 -1.35 3.99 | -0.01 0.07 0.00 | 0.01 0.00 | 2.77 2.76", "Zr2 | -2.81 -1.28 1.31 | -0.04 0.03 0.06 | 0.00 0.00 | 2.73 2.72", "O13 | -3.27 -0.15 3.17 | -0.14 -0.05 0.01 | 0.47 0.00 | -1.08 -1.38", "O14 | -1.21 2.85 5.21 | -0.01 -0.01 0.00 | 0.00 0.00 | -1.38 -1.38", "O15 | 4.27 0.23 2.97 | 0.06 0.03 0.01 | 0.00 0.00 | -1.41 -1.41", "O16 | -5.94 0.44 3.20 | -0.09 0.01 -0.01 | 0.03 0.00 | -1.37 -1.38", "Hf3 | -5.15 -1.27 3.96 | 0.03 0.05 -0.03 | 0.01 0.00 | 2.77 2.78"]}, "curves_in_HSE06": {"columns": "x | Q in u½Å | the cell's energy in eV above its own minimum, of La_Zr–Sc_Hf(+1) | of La_Zr–Sc_Hf(0). Brackets mark a point that the curve leaves out, as one charge's electrons are changing their state there or before it, and a dash one that wasn't obtained.", "points": ["-1.47 | -4.57 | 2.633 | (7.883)", "-1.12 | -3.48 | 1.428 | 5.773", "-0.77 | -2.38 | 0.624 | 3.903", "-0.40 | -1.24 | 0.160 | 2.389", "0.00 | 0.00 | 0.000 | 1.190", "0.25 | 0.78 | 0.055 | 0.661", "0.50 | 1.55 | 0.210 | 0.291", "0.75 | 2.33 | 0.444 | 0.072", "1.00 | 3.11 | (0.654) | 0.000", "1.35 | 4.19 | (0.767) | 0.139", "1.72 | 5.36 | (1.194) | 0.603", "2.10 | 6.53 | (1.961) | 1.409", "2.48 | 7.72 | (3.128) | 2.617"]}, "host_crystal": {"primitive_cell_Å": ["0.0000 5.0511 0.0000", "-0.0077 0.0000 5.0781", "5.2654 0.0000 -0.0080"], "supercell_matrix": [[-2, 1, -1], [1, -2, -1], [-1, -2, 1]], "nearest_image_Å": 12.5, "means_over_directions_in_r²SCAN": {"optical_permittivity": 4.88, "static_permittivity": 23.6, "mean_longitudinal_optical_phonon_meV": 83}, "masses_of_one_band_and_valley_in_HSE06": {"electron": {"density_of_states": 1.8, "harmonic_mean": 1.8}, "hole": {"density_of_states": 2.5, "harmonic_mean": 1.7}}}, "notes_on_the_results": {"notes_with_values_in_HSE06_unless_they_name_another_method": ["This La_Zr–Sc_Hf(+1) lies 0.08 eV above the lowest that was found at that charge, and so is metastable. The level between the two charges' lowest states is at 0.68 eV from the valence band's edge.", "The search for starts, in HSE06 or r²SCAN, met a state well under its own lowest La_Zr–Sc_Hf(+1), at this charge or another, in which the host had rearranged further or another defect had formed. That state wasn't taken as a start.", "With no defect, this host traps two holes in HSE06 as an O–O bond, and this level is little deeper than that, if at all. "]}, "run_times": ["HSE06 relaxation and search for lower electronic states in our DFT code, 4 runs (144 atoms): 32 to 56 s each on one H100.", "HSE06 in our DFT code: both charges' relaxations, the points of both curves, and the searches for lower electronic states (144 atoms): 247 s on one H100.", "HSE06 relaxation of the perfect supercell, and band edges in the primitive cell, in our DFT code (144 atoms): 24 s on one H200.", "HSE06 electron–phonon couplings with the band edges in our DFT code (144 atoms): 110 s on one H100.", "DD-r²SCAN in our DFT code: both charges' relaxations, the points of both curves, and the searches for lower electronic states (144 atoms): 383 s on one H100.", "DD-r²SCAN relaxation of the perfect supercell, and band edges in the primitive cell, in our DFT code (144 atoms): 24 s on one H200.", "HISS in our DFT code: both charges' relaxations, the points of both curves, and the searches for lower electronic states (144 atoms): 325 s on one H100.", "HISS relaxation of the perfect supercell, and band edges in the primitive cell, in our DFT code (144 atoms): 34 s on one H200.", "r²SCAN in our DFT code: both charges' relaxations, the points of both curves, and the searches for lower electronic states (144 atoms): 891 s on 32 vCPUs (Intel Xeon 6975P-C).", "r²SCAN relaxation of the perfect supercell, and band edges in the primitive cell, in our DFT code (144 atoms): 17 s on 32 vCPUs (AMD EPYC)."]}